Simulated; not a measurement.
{"material": "amorphous Si₀.₉Ga₀.₁O₁.₄₂N₀.₃₅ on Ga₂AsSb", "family": "amorphous insulators on silicon, germanium and other cubic channels", "design": {"channel": "Ga2AsSb", "host": "Si", "guest": "Ga", "share": 0.1, "nitrogen": 0.2}, "what": "one periodic stack of amorphous Si₀.₉Ga₀.₁O₁.₄₂N₀.₃₅ and Ga₂AsSb(001), with two interfaces", "formula": "Ga54As20N24O93Sb20Si54", "method": "A stack is periodic, with two abrupt interfaces on Ga₂AsSb(001), and has no native oxide, interlayer, hydrogen or fixed charge. Both of the channel's faces end in Ga. The insulator has just enough extra anions to take the electrons of the faces' cut bonds. The channel is an unstrained, ordered cell of eight atoms, and not a random alloy. The insulator was melted and quenched between the faces by the learned potential PET-MAD, with every mass set to 25 u, under restraints that keep the channel whole, its back bonds free of anions, the anions apart and the film unpolarised. Then r²SCAN relaxed it for up to about eight steps at one k-point, with the channel's inner planes held, and lined up the two sides by the potentials at their atoms. The insulator's edges are medians over 5 cells of the glass alone, which PET-MAD quenched and r²SCAN relaxed. They are from PBE0 with 1/ε∞ of exact exchange, in one snapshot of PET-MAD's zero-point and 300 K vibrations. The channel's edges are HSE06's at r²SCAN's lattice, with the valence edge raised as spin–orbit coupling raises r²SCAN's. The code is our DFT code, but for the channel's lattice and spin–orbit shift and the glass's ε∞, which are VASP's.", "check_against_measurements": {"summary": "This method failed its check, against internal photoemission from one group on 12 channels and photoemission from seven groups on silicon. Between channels, a change in the insulator's conduction edge over the channel's valence edge was 0.68 eV off (root mean square), where 0.5 was allowed and predicting no change gives 0.70. A change of insulator was 0.69 eV off for electrons, against 0.64, and 0.87 for holes, against 0.92. Without silica, both were about twice as far off as predicting no change. Against internal photoemission, the conduction edges of insulators other than silica lay 0.5 eV too low on silicon, on average, and 0.5 eV too high on germanium. Barriers for holes were 0.7 eV too high on average, and Al₂O₃'s and HfO₂'s on silicon 0.9 to 2.3 eV too high. Nine of the alloy channels weren't compared, SiGe among them. The channel's gap, which the barrier for electrons subtracts, is unchecked, as are the density, the permittivity and the bonds.", "properties": {}}, "caveats": ["The potential feels no long-range field, and it sets where the ions near the interface end up, and so the interface's dipole. Melting eight pairs again in r²SCAN moved their mean barriers by up to 0.7 eV, and the standard errors leave that out.", "A stack has a gap if r²SCAN gives it over 0.3 eV at its one k-point. The others are averaged in, and the mean is unsound if they are the majority.", "By our own rule, a cell is partly crystallised if its cations' strongest Bragg peak is over half a perfect crystal's. Glassy ones have 0.15 to 0.4 of it, and some lie between.", "The hybrid's gaps of these glasses can miss those of real films by about 2 eV either way. Silica's is 9.9 eV against a measured 8.9 (Afanas'ev and Stesmans, 2000)."], "this_stack": {"electron_barrier_ev": null, "hole_barrier_ev": null, "r2scan_gap_at_one_k_point_ev": 0.261}, "mean_of_all_stacks": {"electron_barrier_ev": null, "hole_barrier_ev": null, "percent_with_a_gap": 40.0}, "partly_crystallised": false, "strongest_bragg_peak_of_the_cations": 0.191, "mean_atom_of_the_channel_faces": {"bonds_to_insulator_anions": 1.875, "bonds_to_insulator_cations": 0.25, "bonds_along_the_face": 0.125, "share_with_under_four_bonds": 0.125}, "largest_force_left_ev_angstrom": 0.338, "quench_ps": 13.8, "structure_from_learned_potential": {"lattice_angstrom": [[11.814, 0.0, 0.0], [0.0, 11.814, 0.0], [0.0, 0.0, 34.1]], "sites_fractional": [["Ga", 0.9584, 0.9433, 0.4255], ["Ga", 0.2732, 0.289, 0.4191], ["Ga", 0.0547, 0.5084, 0.4374], ["Ga", 0.241, 0.7312, 0.4408], ["Ga", 0.5661, 0.9926, 0.4246], ["Ga", 0.7085, 0.2651, 0.4301], ["Ga", 0.4528, 0.4711, 0.4291], ["Ga", 0.7833, 0.8297, 0.442], ["As", 0.1209, 0.375, 0.384], ["Sb", 0.3751, 0.1062, 0.3927], ["As", 0.1208, 0.859, 0.3899], ["Sb", 0.3757, 0.6392, 0.3888], ["As", 0.6028, 0.3804, 0.3841], ["Sb", 0.8665, 0.1338, 0.3932], ["As", 0.6514, 0.8627, 0.3808], ["Sb", 0.8797, 0.6176, 0.3973], ["Ga", 0.0025, 0.2457, 0.3461], ["Ga", 0.231, 0.9935, 0.3485], ["Ga", 0.0039, 0.7341, 0.3488], ["Ga", 0.2437, 0.5078, 0.3458], ["Ga", 0.5007, 0.2384, 0.3459], ["Ga", 0.748, 0.0127, 0.3441], ["Ga", 0.5123, 0.7504, 0.3443], ["Ga", 0.7442, 0.5049, 0.3494], ["As", 0.125, 0.125, 0.3031], ["Sb", 0.375, 0.375, 0.3031], ["As", 0.125, 0.625, 0.3031], ["Sb", 0.375, 0.875, 0.3031], ["As", 0.625, 0.125, 0.3031], ["Sb", 0.875, 0.375, 0.3031], ["As", 0.625, 0.625, 0.3031], ["Sb", 0.875, 0.875, 0.3031], ["Ga", 0.0087, 0.0, 0.2598], ["Ga", 0.2413, 0.25, 0.2598], ["Ga", 0.0087, 0.5, 0.2598], ["Ga", 0.2413, 0.75, 0.2598], ["Ga", 0.5087, 0.0, 0.2598], ["Ga", 0.7413, 0.25, 0.2598], ["Ga", 0.5087, 0.5, 0.2598], ["Ga", 0.7413, 0.75, 0.2598], ["As", 0.125, 0.375, 0.2165], ["Sb", 0.375, 0.125, 0.2165], ["As", 0.125, 0.875, 0.2165], ["Sb", 0.375, 0.625, 0.2165], ["As", 0.625, 0.375, 0.2165], ["Sb", 0.875, 0.125, 0.2165], ["As", 0.625, 0.875, 0.2165], ["Sb", 0.875, 0.625, 0.2165], ["Ga", 0.0087, 0.25, 0.1732], ["Ga", 0.2413, 0.0, 0.1732], ["Ga", 0.0087, 0.75, 0.1732], ["Ga", 0.2413, 0.5, 0.1732], ["Ga", 0.5087, 0.25, 0.1732], ["Ga", 0.7413, 0.0, 0.1732], ["Ga", 0.5087, 0.75, 0.1732], ["Ga", 0.7413, 0.5, 0.1732], ["As", 0.125, 0.125, 0.1299], ["Sb", 0.375, 0.375, 0.1299], ["As", 0.125, 0.625, 0.1299], ["Sb", 0.375, 0.875, 0.1299], ["As", 0.625, 0.125, 0.1299], ["Sb", 0.875, 0.375, 0.1299], ["As", 0.625, 0.625, 0.1299], ["Sb", 0.875, 0.875, 0.1299], ["Ga", 0.0092, 0.0042, 0.0883], ["Ga", 0.2468, 0.244, 0.0857], ["Ga", 0.0135, 0.501, 0.0863], ["Ga", 0.2482, 0.7447, 0.0881], ["Ga", 0.5242, 0.9915, 0.0828], ["Ga", 0.7344, 0.2502, 0.0883], ["Ga", 0.5037, 0.5077, 0.0861], ["Ga", 0.7473, 0.7457, 0.0841], ["As", 0.1267, 0.3728, 0.0434], ["Sb", 0.399, 0.1309, 0.0412], ["As", 0.1448, 0.8891, 0.0508], ["Sb", 0.3839, 0.6423, 0.039], ["As", 0.6358, 0.3895, 0.0469], ["Sb", 0.8684, 0.1253, 0.0467], ["As", 0.6472, 0.8645, 0.0335], ["Sb", 0.8821, 0.6208, 0.0409], ["Ga", 0.9557, 0.2908, 0.008], ["Ga", 0.2487, 0.0144, 0.004], ["Ga", 0.0324, 0.7611, 0.0129], ["Ga", 0.2832, 0.4692, 0.0062], ["Ga", 0.4944, 0.3066, 0.0042], ["Ga", 0.8039, 0.9758, 0.9943], ["Ga", 0.558, 0.7163, 0.9883], ["Ga", 0.7479, 0.4934, 0.9936], ["O", 0.1378, 0.5393, 0.9311], ["N", 0.0806, 0.4425, 0.4955], ["Si", 0.2439, 0.7677, 0.7916], ["Si", 0.0266, 0.9717, 0.573], ["N", 0.941, 0.9271, 0.7968], ["Si", 0.5283, 0.3406, 0.7611], ["Si", 0.7659, 0.6035, 0.4913], ["O", 0.6038, 0.1373, 0.4416], ["Si", 0.2937, 0.0361, 0.9169], ["Si", 0.852, 0.4067, 0.5878], ["N", 0.3094, 0.4187, 0.4448], ["Si", 0.6672, 0.303, 0.8986], ["N", 0.1553, 0.4712, 0.6146], ["N", 0.2083, 0.3176, 0.8004], ["O", 0.0947, 0.8051, 0.6794], ["N", 0.125, 0.8377, 0.7813], ["O", 0.2947, 0.5111, 0.5425], ["O", 0.7707, 0.6022, 0.7941], ["O", 0.9012, 0.6056, 0.5], ["O", 0.2941, 0.9646, 0.9564], ["O", 0.6233, 0.6309, 0.5967], ["O", 0.735, 0.341, 0.5787], ["O", 0.2258, 0.0967, 0.4897], ["Si", 0.9799, 0.7985, 0.776], ["Si", 0.0923, 0.672, 0.6708], ["N", 0.1702, 0.1183, 0.9112], ["O", 0.266, 0.4066, 0.6791], ["O", 0.4637, 0.7682, 0.9494], ["Si", 0.2072, 0.201, 0.7712], ["Si", 0.5132, 0.1236, 0.7072], ["O", 0.7055, 0.9231, 0.6218], ["O", 0.5194, 0.0267, 0.5989], ["Si", 0.6844, 0.5441, 0.7628], ["O", 0.7384, 0.4037, 0.8752], ["Si", 0.5694, 0.1849, 0.4864], ["O", 0.1816, 0.401, 0.8727], ["N", 0.5833, 0.0797, 0.521], ["O", 0.5181, 0.4854, 0.4762], ["O", 0.8947, 0.9441, 0.578], ["O", 0.7813, 0.5486, 0.7221], ["O", 0.2196, 0.6823, 0.5938], ["Si", 0.4611, 0.1565, 0.8699], ["O", 0.6047, 0.6328, 0.7342], ["N", 0.678, 0.5403, 0.5255], ["Si", 0.9133, 0.2988, 0.6693], ["O", 0.8783, 0.786, 0.9275], ["Si", 0.7766, 0.8793, 0.5838], ["Si", 0.1633, 0.3169, 0.687], ["O", 0.4969, 0.8757, 0.5101], ["Si", 0.041, 0.325, 0.5267], ["Si", 0.8141, 0.0854, 0.9042], ["N", 0.0867, 0.7508, 0.9607], ["Ga", 0.8464, 0.9233, 0.8399], ["O", 0.0488, 0.6071, 0.5542], ["O", 0.4481, 0.5851, 0.905], ["O", 0.3334, 0.1315, 0.7726], ["O", 0.4459, 0.8037, 0.8727], ["O", 0.9425, 0.4777, 0.7625], ["Si", 0.6162, 0.9411, 0.5116], ["O", 0.5397, 0.2371, 0.571], ["N", 0.5588, 0.2632, 0.7164], ["Si", 0.9886, 0.8477, 0.9458], ["Ga", 0.278, 0.4779, 0.7711], ["O", 0.2539, 0.2953, 0.5142], ["O", 0.5813, 0.2201, 0.8734], ["O", 0.9566, 0.1659, 0.6673], ["O", 0.4324, 0.2053, 0.4837], ["O", 0.7071, 0.1362, 0.6092], ["O", 0.6154, 0.4695, 0.6791], ["O", 0.3307, 0.8379, 0.5579], ["O", 0.7583, 0.02, 0.8661], ["Si", 0.5701, 0.5826, 0.5558], ["O", 0.8486, 0.7756, 0.8527], ["O", 0.1654, 0.3286, 0.9431], ["O", 0.5113, 0.2377, 0.7944], ["O", 0.1041, 0.0174, 0.8426], ["O", 0.2912, 0.9538, 0.8786], ["O", 0.481, 0.6753, 0.5386], ["N", 0.6369, 0.4206, 0.7719], ["N", 0.8473, 0.3783, 0.9776], ["Si", 0.1119, 0.5976, 0.5951], ["Si", 0.4651, 0.1102, 0.7888], ["Si", 0.6435, 0.3336, 0.6835], ["O", 0.3723, 0.5278, 0.6212], ["O", 0.4126, 0.108, 0.9113], ["O", 0.4069, 0.4109, 0.7584], ["O", 0.7289, 0.7251, 0.4764], ["O", 0.9109, 0.7902, 0.7348], ["Si", 0.2615, 0.5095, 0.648], ["Si", 0.1388, 0.6763, 0.9223], ["O", 0.1091, 0.8649, 0.5789], ["O", 0.1778, 0.149, 0.9912], ["Si", 0.0746, 0.1242, 0.6464], ["N", 0.9824, 0.2092, 0.9587], ["N", 0.6288, 0.5809, 0.9723], ["Si", 0.3695, 0.4595, 0.5783], ["O", 0.5981, 0.2972, 0.6406], ["O", 0.0257, 0.2147, 0.4996], ["O", 0.5934, 0.062, 0.6735], ["O", 0.219, 0.621, 0.6724], ["Si", 0.0803, 0.9787, 0.7973], ["N", 0.9297, 0.407, 0.5454], ["O", 0.945, 0.101, 0.8867], ["O", 0.0447, 0.0395, 0.4536], ["O", 0.1384, 0.6264, 0.4537], ["Si", 0.319, 0.1797, 0.5104], ["O", 0.3366, 0.8545, 0.8088], ["Si", 0.2337, 0.8174, 0.59], ["Si", 0.0297, 0.4791, 0.727], ["Ga", 0.5242, 0.5014, 0.9417], ["O", 0.4065, 0.4125, 0.9772], ["O", 0.8425, 0.5887, 0.8961], ["Ga", 0.2688, 0.0491, 0.7252], ["O", 0.8253, 0.5341, 0.6025], ["O", 0.9216, 0.4844, 0.8358], ["O", 0.3253, 0.7566, 0.485], ["O", 0.1041, 0.2865, 0.5671], ["O", 0.7946, 0.0081, 0.9424], ["N", 0.6574, 0.2991, 0.4837], ["Si", 0.182, 0.3294, 0.6028], ["Si", 0.4077, 0.7169, 0.9101], ["O", 0.263, 0.8731, 0.6326], ["O", 0.3823, 0.1097, 0.6945], ["O", 0.7031, 0.8925, 0.5438], ["N", 0.0234, 0.3679, 0.6952], ["Si", 0.8882, 0.2991, 0.9378], ["O", 0.9152, 0.3435, 0.6241], ["O", 0.3602, 0.2536, 0.8596], ["Si", 0.6296, 0.0356, 0.6286], ["O", 0.9452, 0.8962, 0.9883], ["Si", 0.6679, 0.5856, 0.6943], ["O", 0.5871, 0.3607, 0.9317], ["O", 0.2733, 0.8995, 0.712], ["O", 0.2031, 0.2434, 0.7249], ["Si", 0.4046, 0.78, 0.5223], ["Si", 0.863, 0.4639, 0.8779], ["O", 0.2715, 0.6379, 0.7882], ["Si", 0.1041, 0.4167, 0.9134], ["Ga", 0.2524, 0.4431, 0.4964], ["Si", 0.0874, 0.0915, 0.4934], ["N", 0.7428, 0.6719, 0.6635], ["O", 0.8095, 0.7487, 0.5908], ["N", 0.9622, 0.3877, 0.9045], ["O", 0.0457, 0.9265, 0.9126], ["N", 0.1328, 0.0787, 0.7666], ["O", 0.1572, 0.4916, 0.7404], ["O", 0.0492, 0.0138, 0.5294], ["N", 0.4572, 0.0441, 0.8347], ["O", 0.3168, 0.335, 0.591], ["O", 0.0057, 0.6039, 0.7014], ["Si", 0.3906, 0.9117, 0.8495], ["O", 0.1397, 0.0268, 0.6732], ["N", 0.1568, 0.2434, 0.6434], ["Si", 0.9873, 0.5252, 0.5235], ["O", 0.9794, 0.6732, 0.7958], ["O", 0.5252, 0.0547, 0.7504], ["O", 0.6652, 0.9365, 0.4664], ["N", 0.7781, 0.2233, 0.9149], ["Si", 0.1962, 0.8975, 0.6732], ["O", 0.0305, 0.6526, 0.6293], ["Si", 0.2491, 0.3156, 0.8462], ["Si", 0.1224, 0.1972, 0.9518], ["Si", 0.6414, 0.442, 0.4886], ["Si", 0.9014, 0.5607, 0.7978], ["Si", 0.0672, 0.0414, 0.8878], ["Si", 0.498, 0.1088, 0.5615], ["Si", 0.7507, 0.6448, 0.6139], ["Ga", 0.8576, 0.6824, 0.7034], ["O", 0.7431, 0.4971, 0.4598], ["O", 0.3658, 0.1135, 0.5491], ["O", 0.7836, 0.3128, 0.6857], ["O", 0.5012, 0.4656, 0.5651], ["O", 0.0564, 0.0702, 0.604], ["O", 0.2664, 0.7129, 0.9091], ["Si", 0.6473, 0.2576, 0.5994], ["O", 0.0434, 0.6923, 0.8865], ["Si", 0.9032, 0.7093, 0.8892]]}, "structure_after_r2scan": {"lattice_angstrom": [[11.814, 0.0, 0.0], [0.0, 11.814, 0.0], [0.0, 0.0, 34.1]], "sites_fractional": [["Ga", 0.953, 0.9385, 0.4303], ["Ga", 0.265, 0.283, 0.4205], ["Ga", 0.1314, 0.4766, 0.4496], ["Ga", 0.2345, 0.7294, 0.4464], ["Ga", 0.5603, 0.9803, 0.4261], ["Ga", 0.707, 0.2552, 0.4332], ["Ga", 0.4404, 0.4673, 0.4337], ["Ga", 0.777, 0.8264, 0.4462], ["As", 0.1113, 0.3814, 0.3843], ["Sb", 0.374, 0.1019, 0.3938], ["As", 0.1155, 0.8568, 0.3937], ["Sb", 0.3736, 0.6393, 0.3933], ["As", 0.596, 0.3729, 0.388], ["Sb", 0.8689, 0.1296, 0.397], ["As", 0.6534, 0.8556, 0.3818], ["Sb", 0.8927, 0.5899, 0.3935], ["Ga", 0.997, 0.2394, 0.3462], ["Ga", 0.2269, 0.9888, 0.3495], ["Ga", 0.001, 0.7349, 0.3485], ["Ga", 0.2451, 0.5097, 0.3466], ["Ga", 0.4992, 0.2365, 0.3462], ["Ga", 0.7483, 0.0112, 0.3456], ["Ga", 0.5098, 0.7473, 0.3453], ["Ga", 0.7341, 0.5027, 0.35], ["As", 0.125, 0.125, 0.3031], ["Sb", 0.375, 0.375, 0.3031], ["As", 0.125, 0.625, 0.3031], ["Sb", 0.375, 0.875, 0.3031], ["As", 0.625, 0.125, 0.3031], ["Sb", 0.875, 0.375, 0.3031], ["As", 0.625, 0.625, 0.3031], ["Sb", 0.875, 0.875, 0.3031], ["Ga", 0.0087, 0.0, 0.2598], ["Ga", 0.2413, 0.25, 0.2598], ["Ga", 0.0087, 0.5, 0.2598], ["Ga", 0.2413, 0.75, 0.2598], ["Ga", 0.5087, 0.0, 0.2598], ["Ga", 0.7413, 0.25, 0.2598], ["Ga", 0.5087, 0.5, 0.2598], ["Ga", 0.7413, 0.75, 0.2598], ["As", 0.125, 0.375, 0.2165], ["Sb", 0.375, 0.125, 0.2165], ["As", 0.125, 0.875, 0.2165], ["Sb", 0.375, 0.625, 0.2165], ["As", 0.625, 0.375, 0.2165], ["Sb", 0.875, 0.125, 0.2165], ["As", 0.625, 0.875, 0.2165], ["Sb", 0.875, 0.625, 0.2165], ["Ga", 0.0087, 0.25, 0.1732], ["Ga", 0.2413, 0.0, 0.1732], ["Ga", 0.0087, 0.75, 0.1732], ["Ga", 0.2413, 0.5, 0.1732], ["Ga", 0.5087, 0.25, 0.1732], ["Ga", 0.7413, 0.0, 0.1732], ["Ga", 0.5087, 0.75, 0.1732], ["Ga", 0.7413, 0.5, 0.1732], ["As", 0.125, 0.125, 0.1299], ["Sb", 0.375, 0.375, 0.1299], ["As", 0.125, 0.625, 0.1299], ["Sb", 0.375, 0.875, 0.1299], ["As", 0.625, 0.125, 0.1299], ["Sb", 0.875, 0.375, 0.1299], ["As", 0.625, 0.625, 0.1299], ["Sb", 0.875, 0.875, 0.1299], ["Ga", 0.0072, 0.0055, 0.089], ["Ga", 0.2483, 0.2434, 0.0844], ["Ga", 0.0112, 0.5024, 0.0865], ["Ga", 0.2454, 0.7471, 0.0888], ["Ga", 0.5201, 0.9965, 0.0816], ["Ga", 0.7298, 0.2528, 0.0882], ["Ga", 0.5007, 0.5089, 0.0863], ["Ga", 0.744, 0.7469, 0.084], ["As", 0.1209, 0.371, 0.044], ["Sb", 0.3997, 0.1356, 0.0368], ["As", 0.1416, 0.8903, 0.0518], ["Sb", 0.3797, 0.6448, 0.0396], ["As", 0.6268, 0.3892, 0.0469], ["Sb", 0.8632, 0.124, 0.0483], ["As", 0.6392, 0.8651, 0.034], ["Sb", 0.8778, 0.6214, 0.0409], ["Ga", 0.946, 0.2912, 0.0103], ["Ga", 0.2425, 0.0135, 0.0044], ["Ga", 0.0262, 0.7652, 0.0142], ["Ga", 0.276, 0.4713, 0.0092], ["Ga", 0.5002, 0.3101, 0.9957], ["Ga", 0.7956, 0.9752, 0.9965], ["Ga", 0.5452, 0.7197, 0.9873], ["Ga", 0.7376, 0.4957, 0.9955], ["O", 0.1166, 0.5378, 0.9341], ["N", 0.0946, 0.4248, 0.505], ["Si", 0.2419, 0.7994, 0.7734], ["Si", 0.0303, 0.9581, 0.5819], ["N", 0.9201, 0.9142, 0.8], ["Si", 0.5122, 0.335, 0.7629], ["Si", 0.7644, 0.5804, 0.492], ["O", 0.6159, 0.1164, 0.4455], ["Si", 0.2716, 0.0302, 0.9171], ["Si", 0.853, 0.3874, 0.5935], ["N", 0.2891, 0.4133, 0.4528], ["Si", 0.647, 0.2964, 0.9057], ["N", 0.1516, 0.4532, 0.6219], ["N", 0.1536, 0.2692, 0.8129], ["O", 0.0887, 0.7874, 0.6879], ["N", 0.1046, 0.8294, 0.7824], ["O", 0.3007, 0.4916, 0.5537], ["O", 0.751, 0.5983, 0.7957], ["O", 0.8983, 0.5716, 0.5032], ["O", 0.2682, 0.9561, 0.9559], ["O", 0.6286, 0.6226, 0.5983], ["O", 0.7345, 0.3256, 0.5837], ["O", 0.2269, 0.0826, 0.4902], ["Si", 0.9634, 0.7872, 0.7794], ["Si", 0.0856, 0.654, 0.6784], ["N", 0.151, 0.1179, 0.9114], ["O", 0.2567, 0.396, 0.6882], ["O", 0.4497, 0.7676, 0.9475], ["Si", 0.1829, 0.1799, 0.7785], ["Si", 0.505, 0.1082, 0.7114], ["O", 0.7123, 0.9105, 0.6253], ["O", 0.5222, 0.0089, 0.6033], ["Si", 0.67, 0.5358, 0.7642], ["O", 0.7122, 0.4053, 0.8855], ["Si", 0.5753, 0.1631, 0.4895], ["O", 0.165, 0.396, 0.8776], ["N", 0.5892, 0.0607, 0.5253], ["O", 0.502, 0.4527, 0.482], ["O", 0.8978, 0.9306, 0.5768], ["O", 0.7704, 0.534, 0.7253], ["O", 0.2132, 0.6622, 0.6027], ["Si", 0.4392, 0.1554, 0.8737], ["O", 0.5926, 0.6203, 0.7335], ["N", 0.671, 0.5251, 0.5268], ["Si", 0.9074, 0.2849, 0.6773], ["O", 0.8635, 0.7835, 0.9319], ["Si", 0.7808, 0.8648, 0.5865], ["Si", 0.1543, 0.3046, 0.6953], ["O", 0.4904, 0.8604, 0.5195], ["Si", 0.0487, 0.3056, 0.5337], ["Si", 0.7974, 0.0808, 0.9063], ["N", 0.0759, 0.7532, 0.9617], ["Ga", 0.8246, 0.915, 0.8423], ["O", 0.0415, 0.5893, 0.561], ["O", 0.4356, 0.5831, 0.905], ["O", 0.317, 0.1213, 0.7776], ["O", 0.4208, 0.7994, 0.8701], ["O", 0.9267, 0.4672, 0.7689], ["Si", 0.612, 0.9204, 0.5162], ["O", 0.5382, 0.2182, 0.5747], ["N", 0.5448, 0.2513, 0.7193], ["Si", 0.9755, 0.8484, 0.9476], ["Ga", 0.2902, 0.519, 0.7599], ["O", 0.2736, 0.2708, 0.524], ["O", 0.5581, 0.2215, 0.8797], ["O", 0.9566, 0.153, 0.6792], ["O", 0.4371, 0.1776, 0.4852], ["O", 0.7073, 0.1222, 0.6144], ["O", 0.6096, 0.4536, 0.6806], ["O", 0.3289, 0.8156, 0.5678], ["O", 0.7401, 0.0143, 0.8689], ["Si", 0.5698, 0.5668, 0.5596], ["O", 0.8242, 0.7687, 0.8573], ["O", 0.1436, 0.3263, 0.9472], ["O", 0.4909, 0.2369, 0.7969], ["O", 0.0813, 0.0117, 0.8432], ["O", 0.2702, 0.9518, 0.8778], ["O", 0.4745, 0.6548, 0.5435], ["N", 0.621, 0.4134, 0.774], ["N", 0.8307, 0.3729, 0.9811], ["Si", 0.1044, 0.5787, 0.602], ["Si", 0.4497, 0.1075, 0.7928], ["Si", 0.6353, 0.3179, 0.6871], ["O", 0.3717, 0.5121, 0.6314], ["O", 0.391, 0.1023, 0.9144], ["O", 0.3914, 0.4099, 0.7602], ["O", 0.7397, 0.7028, 0.4751], ["O", 0.8931, 0.7765, 0.7383], ["Si", 0.2556, 0.4943, 0.6552], ["Si", 0.1221, 0.6737, 0.9235], ["O", 0.1081, 0.8484, 0.5902], ["O", 0.1642, 0.1439, 0.9922], ["Si", 0.0716, 0.108, 0.6575], ["N", 0.965, 0.2027, 0.9617], ["N", 0.6158, 0.5815, 0.9738], ["Si", 0.3768, 0.4407, 0.5891], ["O", 0.593, 0.2792, 0.6442], ["O", 0.0336, 0.1983, 0.5051], ["O", 0.5893, 0.0466, 0.678], ["O", 0.2132, 0.6046, 0.6808], ["Si", 0.059, 0.9646, 0.7988], ["N", 0.9365, 0.3847, 0.5523], ["O", 0.9259, 0.104, 0.8881], ["O", 0.0271, 0.9949, 0.4723], ["O", 0.1239, 0.6266, 0.4546], ["Si", 0.3265, 0.1528, 0.5129], ["O", 0.3214, 0.8719, 0.8041], ["Si", 0.2321, 0.797, 0.5998], ["Si", 0.0224, 0.4662, 0.7363], ["Ga", 0.5068, 0.5058, 0.9441], ["O", 0.3948, 0.4195, 0.9782], ["O", 0.8244, 0.5864, 0.903], ["Ga", 0.2545, 0.0435, 0.7308], ["O", 0.8274, 0.5176, 0.6057], ["O", 0.8884, 0.4802, 0.841], ["O", 0.3154, 0.7428, 0.4931], ["O", 0.1118, 0.2649, 0.574], ["O", 0.7827, 0.003, 0.9445], ["N", 0.6567, 0.2814, 0.488], ["Si", 0.1834, 0.3107, 0.6107], ["Si", 0.3906, 0.7144, 0.9088], ["O", 0.2641, 0.8464, 0.6442], ["O", 0.3743, 0.0818, 0.6993], ["O", 0.7023, 0.8698, 0.5474], ["N", 0.0161, 0.3577, 0.7031], ["Si", 0.8708, 0.293, 0.9413], ["O", 0.9104, 0.3251, 0.6314], ["O", 0.3419, 0.2528, 0.8634], ["Si", 0.6312, 0.0199, 0.6332], ["O", 0.9373, 0.8981, 0.9906], ["Si", 0.6617, 0.5701, 0.6952], ["O", 0.5693, 0.3501, 0.9421], ["O", 0.2643, 0.8713, 0.7266], ["O", 0.1928, 0.2295, 0.7323], ["Si", 0.3983, 0.763, 0.5298], ["Si", 0.8397, 0.4619, 0.8844], ["O", 0.2833, 0.67, 0.7688], ["Si", 0.0848, 0.4141, 0.9166], ["Ga", 0.2736, 0.416, 0.5088], ["Si", 0.0921, 0.0721, 0.5019], ["N", 0.742, 0.6536, 0.6656], ["O", 0.8185, 0.7362, 0.5954], ["N", 0.9419, 0.3843, 0.9084], ["O", 0.0239, 0.9271, 0.9128], ["N", 0.1197, 0.0562, 0.767], ["O", 0.1464, 0.4755, 0.7539], ["O", 0.0855, 0.0203, 0.5454], ["N", 0.4434, 0.0439, 0.8386], ["O", 0.3205, 0.3179, 0.6025], ["O", 0.0011, 0.5903, 0.7099], ["Si", 0.369, 0.9115, 0.8479], ["O", 0.1471, 0.0079, 0.6833], ["N", 0.1527, 0.2274, 0.6519], ["Si", 0.9887, 0.5036, 0.5288], ["O", 0.9609, 0.6641, 0.8009], ["O", 0.5158, 0.0488, 0.7559], ["O", 0.6506, 0.9098, 0.4703], ["N", 0.7589, 0.2167, 0.9192], ["Si", 0.1933, 0.8742, 0.6833], ["O", 0.0244, 0.6336, 0.637], ["Si", 0.2163, 0.2931, 0.8534], ["Si", 0.1048, 0.1931, 0.9537], ["Si", 0.6326, 0.4227, 0.4916], ["Si", 0.8803, 0.5543, 0.8023], ["Si", 0.0465, 0.0416, 0.8878], ["Si", 0.5015, 0.0883, 0.565], ["Si", 0.7552, 0.6309, 0.6162], ["Ga", 0.8498, 0.666, 0.707], ["O", 0.7298, 0.4774, 0.461], ["O", 0.3705, 0.0838, 0.5514], ["O", 0.7755, 0.2963, 0.6919], ["O", 0.507, 0.4504, 0.5749], ["O", 0.0397, 0.0426, 0.6187], ["O", 0.25, 0.7058, 0.9096], ["Si", 0.6453, 0.2415, 0.6032], ["O", 0.0234, 0.6894, 0.8889], ["Si", 0.884, 0.7062, 0.8934]]}, "definitions": "The barrier for holes is the channel's valence edge less the insulator's, and that for electrons is the insulator's conduction edge less the channel's. By our own rule, the glass's valence edge passes over one filled level for every 20 anions, which in oxides usually puts it 0.2 to 0.7 eV under the highest, and with nitrogen can put it further. Its conduction edge passes over up to as many empty levels that are spread over fewer than ten atoms.", "notes_on_the_results": {"why_null": "Most of this design's stacks have no gap, so charge can cross their interfaces and pin the line-up. The mean barriers are left null, as are those of each stack with no gap."}, "run_times": ["r²SCAN and HSE06 on the channel's crystal in our DFT code (8 atoms): 91 s on 16 vCPUs (AMD EPYC).", "melt, quench and vibrations of the glass with PET-MAD, 6 runs (119 atoms): 2,761 to 3,071 s each on 4 vCPUs (AMD EPYC).", "r²SCAN relaxation of the glass in our DFT code, 5 runs (119 atoms): 201 to 391 s each on 16 vCPUs (Intel Xeon).", "levels of the glass in our DFT code, once with HSE06 and twice with dielectric-dependent PBE0, 5 runs (119 atoms): 186 to 902 s each on 16 vCPUs (AMD EPYC, Intel Xeon).", "r²SCAN relaxation of the glass in our DFT code, with no result: 1,004 s on 16 vCPUs (Intel Xeon).", "melt and quench of the insulator on the channel with PET-MAD, 10 runs (265 atoms): 810 to 1,502 s each on 16 vCPUs (AMD EPYC, Intel Xeon).", "r²SCAN relaxation of the stack in our DFT code, 10 runs (265 atoms): 335 to 1,090 s each on 16 vCPUs (AMD EPYC, Intel Xeon)."]}